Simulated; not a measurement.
{"series": "Core levels of the products of the adsorption of compounds of Ti on bare W(110)", "what_changes": "the ligands", "about": "These values are gathered from the members' own records, and the series may have further members that aren't given here. A pair of members is compared in the methods that have both. The methods disagree on it if two put it in opposite orders, each by more than any stated margin, and it's otherwise too close to tell if one is within that margin. Signs are counted likewise. A percentage is null where the mean size is within the margin. Agreement between methods doesn't show that they're right.", "quantities": [{"quantity": "Ti 2p3/2 binding energy from the Fermi level, in eV", "methods_and_checks": ["Plane-wave PAW DFT in VASP 6.6.1, as the difference of total energies with and without a core hole, corrected on a surface for the hole's periodic images. Each functional takes the same structure, which r²SCAN+rVV10 in our DFT code relaxed, mostly from a learned potential's proposal. Each element's binding energies are tied to one measured line, so the functionals' agreement on their size shows little, and it's their changes between members that test them. The runs have a frozen core, and on our test molecules r²SCAN's 2p shifts of Al, Si, P and S were on average 6 to 7% larger than all-electron PySCF's, by up to 0.6 eV, and some metals' were off by as large a share or more. A small shift whose initial- and final-state parts nearly cancel can be off by a larger one. A member with unlike atoms of an element gives the sort that its note names. Unless the quantity names an element, that atom can be of another element from one member to the next, as the one that binds comes first. Outside metals each face has its own zero, its vacuum level, so a change of binding energy between faces includes that of their potentials, and spectra wouldn't show it as it stands. Members can differ in their site and coverage, and their own records have the known errors."], "members": [{"member": "TiCl4", "note": "2p3/2 of Ti in Cl2Ti, bonded to 2 Cl, and to 4 W of the surface; its own record has a doubt; its sort is unchecked against measurements. The runs have no spin, and for such a Ti cases with and without spin compare poorly.", "RPBE": 454.12, "PBEsol": 454.12}, {"member": "TiBr4", "note": "2p3/2 of Ti in Br2Ti, bonded to 2 Br, and to 4 W of the surface; its own record has a doubt; its sort is unchecked against measurements. The runs have no spin, and for such a Ti cases with and without spin compare poorly.", "RPBE": 454.15, "PBEsol": 454.15}, {"member": "TiI4", "note": "The runs have no spin, and for such a Ti cases with and without spin compare poorly.", "RPBE": 454.06, "PBEsol": 454.07}, {"member": "Ti(NMe2)4", "note": "2p3/2 of Ti in C8H23N4Ti, bonded to H and 4 N; its own record has a doubt; its sort is unchecked against measurements. The runs have no spin, and for such a Ti cases with and without spin compare poorly.", "RPBE": 454.86, "PBEsol": 454.83}]}, {"quantity": "shift of the named atom's line from the free molecule's, in eV", "methods_and_checks": ["Plane-wave PAW DFT in VASP 6.6.1, as the difference of total energies with and without a core hole, corrected on a surface for the hole's periodic images. Each functional takes the same structure, which r²SCAN+rVV10 in our DFT code relaxed, mostly from a learned potential's proposal. Each element's binding energies are tied to one measured line, so the functionals' agreement on their size shows little, and it's their changes between members that test them. The runs have a frozen core, and on our test molecules r²SCAN's 2p shifts of Al, Si, P and S were on average 6 to 7% larger than all-electron PySCF's, by up to 0.6 eV, and some metals' were off by as large a share or more. A small shift whose initial- and final-state parts nearly cancel can be off by a larger one. A member with unlike atoms of an element gives the sort that its note names. Unless the quantity names an element, that atom can be of another element from one member to the next, as the one that binds comes first. Outside metals each face has its own zero, its vacuum level, so a change of binding energy between faces includes that of their potentials, and spectra wouldn't show it as it stands. Members can differ in their site and coverage, and their own records have the known errors."], "members": [{"member": "TiCl4", "note": "2p3/2 of Ti in Cl2Ti, bonded to 2 Cl, and to 4 W of the surface; counted from free TiCl4's Ti bonded to 4 Cl; its own record has a doubt; its sort is unchecked against measurements. The runs have no spin, and for such a Ti cases with and without spin compare poorly.", "RPBE": -5.79, "PBEsol": -5.52}, {"member": "TiBr4", "note": "2p3/2 of Ti in Br2Ti, bonded to 2 Br, and to 4 W of the surface; counted from free TiBr4's Ti bonded to 4 Br; its own record has a doubt; its sort is unchecked against measurements. The runs have no spin, and for such a Ti cases with and without spin compare poorly.", "RPBE": -4.91, "PBEsol": -4.69}, {"member": "TiI4", "note": "The runs have no spin, and for such a Ti cases with and without spin compare poorly.", "RPBE": -4.03, "PBEsol": -3.83}, {"member": "Ti(NMe2)4", "note": "2p3/2 of Ti in C8H23N4Ti, bonded to H and 4 N; counted from free Ti(NMe2)4's Ti bonded to 4 N; its own record has a doubt; its sort is unchecked against measurements. The runs have no spin, and for such a Ti cases with and without spin compare poorly.", "RPBE": -0.85, "PBEsol": -0.56}]}, {"quantity": "shift from the substrate's own line, of a surface atom that the species has changed, in eV", "methods_and_checks": ["Plane-wave PAW DFT in VASP 6.6.1, as the difference of total energies with and without a core hole, corrected on a surface for the hole's periodic images. Each functional takes the same structure, which r²SCAN+rVV10 in our DFT code relaxed, mostly from a learned potential's proposal. Each element's binding energies are tied to one measured line, so the functionals' agreement on their size shows little, and it's their changes between members that test them. The runs have a frozen core, and on our test molecules r²SCAN's 2p shifts of Al, Si, P and S were on average 6 to 7% larger than all-electron PySCF's, by up to 0.6 eV, and some metals' were off by as large a share or more. A small shift whose initial- and final-state parts nearly cancel can be off by a larger one. A member with unlike atoms of an element gives the sort that its note names. Unless the quantity names an element, that atom can be of another element from one member to the next, as the one that binds comes first. Outside metals each face has its own zero, its vacuum level, so a change of binding energy between faces includes that of their potentials, and spectra wouldn't show it as it stands. Members can differ in their site and coverage, and their own records have the known errors."], "members": [{"member": "TiCl4", "note": "4f7/2 of surface W bonded to 10 W, and to Cl of the species; its sort is unchecked against measurements", "r²SCAN": -0.19, "RPBE": -0.18, "PBEsol": -0.16}, {"member": "TiBr4", "note": "4f7/2 of surface W bonded to 10 W, and to Ti and Br of the species; its sort is unchecked against measurements", "r²SCAN": -0.31, "RPBE": -0.28, "PBEsol": -0.27}, {"member": "TiI4", "note": "4f7/2 of surface W bonded to 10 W, and to Ti and I of the species; its sort is unchecked against measurements", "r²SCAN": -0.29, "RPBE": -0.27, "PBEsol": -0.27}, {"member": "Ti(NMe2)4", "note": "4f7/2 of surface W bonded to H and 10 W, and to N and C of the species; its sort is unchecked against measurements", "r²SCAN": 0.14, "RPBE": 0.13, "PBEsol": 0.12}], "agreement": {"margin": 0.1, "all methods": {"on_each_member's_sign": {"agree": 4, "disagree": 0}, "on_each_pair's_order": {"agree": 3, "disagree": 0, "too_close_to_tell": 3}}, "RPBE against r²SCAN": {"on_each_member's_sign": {"agree": 4, "disagree": 0}, "on_each_pair's_order": {"agree": 3, "disagree": 0, "too_close_to_tell": 3}, "mean_difference": 0.0125, "mean_absolute_difference_as_percent_of_the_mean_size": 7.5, "mean_absolute_difference_in_changes_between_members_as_percent_of_their_mean_size": 9.0}, "PBEsol against r²SCAN": {"on_each_member's_sign": {"agree": 4, "disagree": 0}, "on_each_pair's_order": {"agree": 4, "disagree": 0, "too_close_to_tell": 2}, "mean_difference": 0.0175, "mean_absolute_difference_as_percent_of_the_mean_size": 11.8, "mean_absolute_difference_in_changes_between_members_as_percent_of_their_mean_size": 13.1}}}]}